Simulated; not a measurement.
{"series": "The hop of an interstitial Si in crystals with a gap, at the charge +2", "what_changes": "the host", "about": "These values are gathered from the members' own records, and the series may have further members that aren't given here. A pair of members is compared in the methods that have both. The methods disagree on it if two put it in opposite orders, each by more than any stated margin, and it's otherwise too close to tell if one is within that margin. Signs are counted likewise. A percentage is null where the mean size is within the margin. Agreement between methods doesn't show that they're right.", "quantities": [{"quantity": "the migration volume, in Å³", "methods_and_checks": ["Plane-wave PAW DFT, from supercells' stresses, with each method on its own lattice. This kind missed its check against measurements. The main methods missed five measured migration volumes, all small, by 93% of their mean size on average. Only one was in a host with a gap, germanium, where r²SCAN has the right sign but over twice the size. No saddle's anisotropy was checked. A migration volume can depend on the supercell's size, mostly in oxides and Ge. In r²SCAN a larger supercell changed 13 of 77 migration volumes by over 10% and 0.5 Å³, with a median of 19% among those. Ten of them were among the 32 in oxides, and two among the five in Ge."], "members": [{"member": "In0.5Ga0.5As ordered in (001) planes", "note": "The atom that moves most is Ga.", "r²SCAN": 5.7, "HSE06": 5.8, "PBEsol": 4.8}, {"member": "zinc-blende AlAs", "r²SCAN": 7.2, "HSE06": 7.6, "PBEsol": 7.6}, {"member": "zinc-blende BN", "note": "The atom that moves most is B. In its lowest form the added Si has taken a site of B, and the lattice nearby has made room for the B that it ousted.", "r²SCAN": -1.6, "HSE06": -1.6, "PBEsol": -1.6}, {"member": "zinc-blende CdTe", "r²SCAN": 17.7, "HSE06": 18.5, "PBEsol": 18.2}, {"member": "zinc-blende GaAs", "note": "The atom that moves most is Ga. In its lowest form the added Si has taken a site of Ga, and the atom between the sites is the Ga that it ousted.", "r²SCAN": 4.6, "HSE06": 3.8, "PBEsol": 4.2}, {"member": "zinc-blende GaP", "note": "The atom that moves most is Ga.", "r²SCAN": -0.9, "HSE06": -1.7, "PBEsol": -1.0}, {"member": "zinc-blende GaSb", "note": "The atom that moves most is Ga. In its lowest form the added Si has taken a site of Ga, and the atom between the sites is the Ga that it ousted.", "r²SCAN": 7.2, "HSE06": 6.1, "PBEsol": 6.6}, {"member": "zinc-blende InP", "r²SCAN": 8.5, "HSE06": 9.2, "PBEsol": 6.4}, {"member": "zinc-blende ZnSe", "r²SCAN": 16.3, "HSE06": 17.4, "PBEsol": 15.3}, {"member": "zinc-blende ZnTe", "r²SCAN": 14.5, "HSE06": 15.1, "PBEsol": 13.9}], "agreement": {"margin": 0.7, "all methods": {"on_each_member's_sign": {"agree": 10, "disagree": 0}, "on_each_pair's_order": {"agree": 39, "disagree": 1, "too_close_to_tell": 5}}, "HSE06 against r²SCAN": {"on_each_member's_sign": {"agree": 10, "disagree": 0}, "on_each_pair's_order": {"agree": 42, "disagree": 0, "too_close_to_tell": 3}, "mean_difference": 0.1, "mean_absolute_difference_as_percent_of_the_mean_size": 7.6, "mean_absolute_difference_in_changes_between_members_as_percent_of_their_mean_size": 11.5}, "PBEsol against r²SCAN": {"on_each_member's_sign": {"agree": 10, "disagree": 0}, "on_each_pair's_order": {"agree": 40, "disagree": 1, "too_close_to_tell": 4}, "mean_difference": -0.48, "mean_absolute_difference_as_percent_of_the_mean_size": 7.8, "mean_absolute_difference_in_changes_between_members_as_percent_of_their_mean_size": 11.2}}}]}